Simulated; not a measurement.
{"material": "amorphous Al₈₇Mg₁₃ oxide", "nominal_atomic_percent": {"Al": 35.73, "Mg": 5.34, "O": 58.93}, "how_its_cells_were_made": "The learned potential PET-MAD-S 1.6 cooled 6 melts of about 101 atoms (starting temperature 3100 to 3500 K) at 68 to 77 K/ps, with its pressure corrected to DFT's, to 45% of their starting temperature, and then to 300 K in a few ps. VASP, in r²SCAN+rVV10 without spin, then relaxed each glass's atoms and volume at 0 K. Springs kept the hot anions from pairing. So fast a quench leaves more disorder than a real glass has, and the composition may really crystallise or unmix.", "cells": 6, "density": {"method": "The volume that VASP's r²SCAN+rVV10 gave after the learned potential's quench.", "known_error": "It was 4% from the measured density (root mean square) in 45 oxide glasses and dense films.", "g_per_cm3": 3.1}, "thermal_conductivity": {"method": "Calculated by the harmonic theory of Allen and Feldman, in r²SCAN+rVV10 without spin, by our plane-wave PAW DFT code. That relaxed each cell's atoms again at its volume, to 0.003 eV/Å, and found its force constants by perturbation theory, at 500 eV and Γ. They were interpolated to 4×4×4 wavevectors, with the long-ranged forces of the Born charges. A mode's diffusivity sums its couplings to the others by the heat flux, and we gave that sum's delta function a Gaussian's standard deviation of 1.5 meV, which is four spacings of the lower half of the modes. The modes have Bose–Einstein statistics, and the structure is frozen at every temperature. Anharmonicity, the long free paths of sound waves, any electrons' heat and a film's interfaces are left out.", "known_error": "It usually reads low, and it failed its check on films. For about 55 bulk oxide glasses at room temperature, it gave a median 0.8 of the measured value, and 0.65 to 1.1 for eight in ten. About a quarter of those were measured as diffusivities, which we multiplied by our own heat capacities. For 19 oxide and nitride films the median was 0.8 too, but that range was 0.5 to 1.6, and it predicted the changes between one laboratory's films no better than assuming none. In–Zn and In–Ga–Zn oxides read 0.45 to 0.75, and no oxide of Hf or Zr could be checked. Other temperatures are nearly unchecked, and the cold values can be much lower still, as Si₃N₄'s was at 100 K.", "numerical_tests": "In tests on three to fourteen oxide cells each, other k-points, a higher cutoff or HSE06 moved the value at 300 K by under 2%. Twice the atoms moved Al₂O₃'s by 2%, and SiO₂'s by −1 ± 8%. VASP's force constants, with our own sum, agreed within 3% in two cells.", "cautions": ["Some of these results are doubtful; see the notes after them."], "at_300_k_w_per_m_k": 1.52, "its_standard_error_over_the_cells": 0.008, "by_cell_at_300_k_w_per_m_k": {"1": 1.51, "2": 1.51, "3": 1.52, "4": 1.55, "5": 1.5, "6": 1.52}, "thermal_diffusivity_at_300_k_mm2_per_s": 0.615, "by_temperature_w_per_m_k": {"100 K": 0.58, "150 K": 0.924, "200 K": 1.19, "250 K": 1.38, "300 K": 1.52, "400 K": 1.7, "500 K": 1.8, "600 K": 1.86}, "notes_on_the_results": {"cautions": ["In cells 2, 3 and 4, halving or doubling the Gaussian changes the value at 100 K by 10 to 15%."]}}, "minimum_thermal_conductivity": {"method": "Cahill and Pohl's formula, for comparison, with the speeds of sound from Voigt's averages of VASP's r²SCAN+rVV10 elastic constants. For those a learned potential proposed how the ions follow a strain.", "known_error": "For about 75 oxides and nitrides, the value at 300 K was a median 1.0 times the measured one, and 0.7 to 1.6 for eight in ten. Such cells' Young's moduli average about a fifth under the measured ones, so the speeds are probably a tenth low.", "longitudinal_and_transverse_speeds_km_per_s": [8.01, 4.36], "at_300_k_w_per_m_k": 1.4, "at_high_temperature_w_per_m_k": 1.9}, "thermodynamics": {"method": "Our harmonic sums over the same r²SCAN+rVV10 modes of our DFT code, at constant volume.", "known_error": "They weren't checked against measurements. They leave out anharmonicity, expansion, the glass transition and the configurational entropy.", "heat_capacity_j_per_g_k": {"100 K": 0.228, "150 K": 0.406, "200 K": 0.564, "250 K": 0.694, "300 K": 0.796, "400 K": 0.937, "500 K": 1.02, "600 K": 1.08}, "vibrational_entropy_at_300_k_j_per_k_and_mole_of_atoms": 13.3, "zero_point_energy_mev_per_atom": 89.5}, "vibrations": {"method": "Our sums over the same harmonic r²SCAN+rVV10 modes and Allen–Feldman diffusivities of our DFT code, with the cells pooled. A participation ratio is 1 where all atoms share a mode's energy equally.", "known_error": "They weren't checked against measurements. In four cells of various glasses, VASP's wavenumbers agreed within about 5 cm⁻¹ (root mean square). So small a cell describes the lowest band poorly, and overstates a localised mode's participation ratio.", "columns": ["per cent of the modes", "their mean diffusivity in mm²/s", "per cent of the conductivity at 300 K", "their mean participation ratio at Γ", "per cent of the infrared intensity at Γ, by the Born charges of every cell"], "by_wavenumber_per_cm": {"0 to 100": [2.1, 1.533, 8.1, 0.33, 0.3], "100 to 200": [10.7, 0.803, 20.5, 0.49, 2.4], "200 to 300": [15.0, 0.714, 23.8, 0.49, 4.8], "300 to 400": [14.9, 0.665, 19.7, 0.5, 9.7], "400 to 500": [12.5, 0.567, 12.2, 0.49, 11.8], "500 to 600": [11.5, 0.416, 7.0, 0.43, 15.4], "600 to 700": [11.0, 0.308, 4.0, 0.37, 20.2], "700 to 800": [10.1, 0.271, 2.6, 0.29, 19.7], "800 to 900": [7.9, 0.255, 1.5, 0.23, 10.8], "900 to 1000": [3.8, 0.252, 0.6, 0.13, 4.1], "1000 to 1100": [0.4, 0.066, 0.0, 0.03, 0.7]}}, "dielectric_response": {"method": "Perturbation theory in r²SCAN+rVV10 by our DFT code, on a shifted 2×2×2 mesh, with the ions' part from the harmonic modes at Γ. One soft mode can dominate that part in a cell, so these are medians over every cell.", "known_error": "These weren't themselves checked against measurements. In 356 oxide cells both constants were a median 2% above those of a method in VASP, whose static constant erred by about 25% against measured oxides. That one was 1.6 to 1.8 times too high for five of nine films with much La or Zr, and only 0.4 to 0.6 of the four highest measured constants, those of Nb₂O₅, SrTa₂O₆, LaLuO₃ and a bismuth borate.", "electronic_dielectric_constant": 2.78, "static_dielectric_constant": 8.48, "mean_born_charges_e": {"Al": 2.72, "Mg": 2.03, "O": -1.83}}, "run_times": ["r²SCAN+rVV10 relaxation, perturbation theory with a field and Allen–Feldman sums in our DFT code, 6 runs (100 to 102 atoms): 324 to 413 s each on 16 vCPUs (AMD EPYC)."]}